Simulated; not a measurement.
{"formula": "CeScO3", "space_group": "Pnma", "property": "relaxed structure and formation energy", "method": {"name": "r²SCAN+U (U = 1 eV on Ce)", "program": "dft", "known_error": "On oxides and halides of Ce and uranium in our tests, it missed measured formation enthalpies by 0.04 eV per atom on average."}, "notes": ["A learned potential took the relaxation's first steps, and DFT finished it. No distortion of lower symmetry was looked for, except any that an order of spins or orbitals brings, so the crystal may be unstable against one.", "The hull is built from a list of measured and predicted phases of these elements, in the same method. Most of those were relaxed by a learned potential and then loosely by DFT, which in a few left the potential's cell as it was.", "The energies of the metals with a U, and of O₂, F₂ and Cl₂, each have a shift that is fitted to measured formation enthalpies.", "A label such as O1 counts that element's sites, in the structure's order.", "The formation energy is relative to Ce's fitted energy, hcp Sc (ferromagnetic in r²SCAN, unlike the real metal; the moments lower that metal by about 40 meV per Sc atom) and O₂'s fitted energy.", "The electrons with a U may settle in several states, and this is the lowest that a search found in this cell. The moment on Ce is the spin alone, without the orbital moment, which opposes the spin and is usually larger.", "In our tests on UO₂, CeO₂ and CeF₃, the gap in r²SCAN+U was about 1 to 3 eV too narrow (against the measured gaps in Chen and Kaltsoyannis, J. Phys. Chem. C 126, 11426, 2022; Lukens et al., Chemical Science, 2023; and Itoh et al., Journal of Luminescence, 2009).", "r²SCAN+U can choose the wrong magnetic order, or give one to a crystal that really has none."], "caution": "Some of these results are doubtful; see the notes after them.", "structure": {"cell": {"a": 5.808, "b": 8.049, "c": 5.626}, "sites": [["Ce", "4c", 0.0527, 0.25, 0.4877], ["Sc", "4a", 0, 0, 0], ["O", "4c", 0.4623, 0.25, 0.6045], ["O", "8d", 0.201, 0.5546, 0.6999]], "relaxed_in": "r²SCAN+U (U = 1 eV on Ce)", "before_relaxation": {"source": "a calculated one from the Materials Project", "space_group": "Pnma", "cell": {"a": 5.819, "b": 8.049, "c": 5.622}, "sites": [["Ce", "4c", 0.0547, 0.25, 0.487], ["Sc", "4a", 0, 0, 0], ["O", "4c", 0.4608, 0.25, 0.6071], ["O", "8d", 0.1995, 0.5558, 0.6981]]}}, "values": {"formation_energy_eV_per_atom": -3.904, "energy_above_hull_meV_per_atom": 0, "band_gap_eV": 1.87, "gap_is_direct": false, "least_direct_gap_eV": 1.9, "density_g_per_cm3": 5.89, "volume_Å3_per_atom": 13.15, "magnetic_order": "antiferromagnetic", "kind_of_order_is_decided_in_this_method": false, "net_moment_μB_per_formula_unit": 0.0, "dimensions_of_bonding": 3, "is_polar": false, "nearest_neighbours_Å": {"Sc–O": 2.1, "Ce–O": 2.35}, "neighbours": {"Ce": "8 O at 2.35 to 2.86 Å [1 more O at 3.37 Å]", "Sc": "6 O (2 at 2.10 and 4 at 2.11 Å) [ScO₆ octahedron]", "O1": "2 Sc at 2.11 Å (145° apart) and 2 Ce at 2.35 and 2.47 Å", "O2": "2 Sc at 2.10 and 2.11 Å (147° apart) and 3 Ce (1 at 2.40, 1 at 2.67 and 1 at 2.86 Å)"}, "shortest_distances_of_other_pairs_Å": {"Ce–Sc": 3.29, "Ce–Ce": 3.95}, "lowest_mixture_of_other_formulas": [{"formula": "Ce2O3", "space_group": "Ia-3", "share_of_atoms": 0.5, "formation_energy_eV_per_atom": -3.795, "structure_is_from": "the Materials Project"}, {"formula": "Sc2O3", "space_group": "Ia-3", "share_of_atoms": 0.5, "formation_energy_eV_per_atom": -3.946, "structure_is_from": "the Materials Project"}], "energy_above_that_mixture_meV_per_atom": -34}, "measured": ["The measured bulk modulus is 177 GPa, at room temperature, by x-ray diffraction under pressure, on a powder (Errandonea et al., arXiv:1708.05427, 2017).", "The measured slope of the bulk modulus with pressure is 4 ± 0.6, at room temperature, by x-ray diffraction under pressure, on a powder (Errandonea et al., arXiv:1708.05427, 2017).", "Measured: band gap 2.91 eV."], "notes_on_the_results": {"notes": ["The lowest orders that were compared lie within 1 meV per magnetic atom of each other, so in this method the crystal would order only below about 10 K, if at all, unless other pairs of spins couple more strongly.", "Through its 8 O, Ce shares faces with 2 Sc, edges with 4 Ce and 4 Sc, and corners with 6 Ce and 2 Sc. Through its 6 O, Sc shares faces with 2 Ce, edges with 4 Ce, and corners with 2 Ce and 6 Sc (Sc–O–Sc 145 to 147°).", "Learned potentials relaxed some other structures of this formula and put them higher, and DFT didn't calculate them, so one may still be lower. The nearest are in space groups P6_3cm and P6_3/mmc, and are estimated to lie about 55 and 55 meV per atom higher.", "The relaxed crystal is itself among the listed phases, one from the Materials Project, and the Materials Project or the COD lists a sample in its space group.", "The magnetic order is undecided, since the lowest states are too close to rank with confidence.", "The gap depends on the order: in r²SCAN+U and on the same k-points, another state, with a net moment of 0.5 μB per formula unit, has a gap that is 0.16 eV narrower.", "Occupations of the f shells' natural orbitals, out of 1 for each spin, with U = 1 eV on Ce: Ce, majority 0.99, 0.03, 0.02 × 3, 0.01 × 2 and minority 0.02 × 3, 0.01 × 4.", "The band gap is indirect, from Γ to a point near k = (0.23, 0.46, 0.37). The least direct gap lies at a point near k = (0.23, 0.46, 0.37). Here k is in the reciprocal axes of the conventional cell."]}, "run_times": {"relaxation_and_ground_state": ["r²SCAN+U single point, 11 runs (20 atoms): from 18 s (36 k-points, light settings) to 74 s (36 k-points, spin-polarised) on 4 vCPUs (AMD EPYC), summing to 9.0 min.", "r²SCAN+U single point, 12 runs (spin-polarised): from 26 s (40 atoms, 16 k-points, light settings) to 2.1 min (20 atoms, 150 k-points) on 16 vCPUs (AMD EPYC), summing to 9.6 min.", "r²SCAN+U search for the lowest filling of the orbitals, 2 runs (20 atoms, 12 k-points, spin-polarised, light settings): 28 s to 1.7 min each on 4 vCPUs (AMD EPYC).", "r²SCAN+U relaxation (20 atoms, 36 k-points, spin-polarised, 7 steps): 94 s on 16 vCPUs (AMD EPYC).", "r²SCAN+U single point with band energies, 2 runs (20 atoms, 150 k-points, spin-polarised): 88 s (bands at 15 k-points) and 1.7 min (bands at 73 k-points) on 16 vCPUs (AMD EPYC).", "Together these used 4.6 vCPU-hours."]}}